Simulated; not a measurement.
{"material": "amorphous Hf₀.₇Nb₀.₃O₁.₈₄N₀.₂ on InGaAs₂", "family": "amorphous insulators on silicon, germanium and other cubic channels", "design": {"channel": "InGaAs2", "host": "Hf", "guest": "Nb", "share": 0.3, "nitrogen": 0.1}, "what": "one cell of amorphous Hf₀.₇Nb₀.₃O₁.₈₄N₀.₂", "formula": "Hf23Nb10N6O62", "method": "Quenched from the melt with the learned potential PET-MAD, which also gave the vibrations, and relaxed with its cell in r²SCAN (our DFT code). The gap with vibrations is from one snapshot, so its difference from the gap at rest is noisy. A gap is at Γ. It passes over one filled level for every 20 anions, and up to as many empty ones that are spread over fewer than ten atoms. The optical permittivity is from r²SCAN in VASP.", "check_against_measurements": {"summary": "This method failed its check, against internal photoemission from one group on 12 channels and photoemission from seven groups on silicon. Between channels, a change in the insulator's conduction edge over the channel's valence edge was 0.68 eV off (root mean square), where 0.5 was allowed and predicting no change gives 0.70. A change of insulator was 0.69 eV off for electrons, against 0.64, and 0.87 for holes, against 0.92. Without silica, both were about twice as far off as predicting no change. Against internal photoemission, the conduction edges of insulators other than silica lay 0.5 eV too low on silicon, on average, and 0.5 eV too high on germanium. Barriers for holes were 0.7 eV too high on average, and Al₂O₃'s and HfO₂'s on silicon 0.9 to 2.3 eV too high. Nine of the alloy channels weren't compared, SiGe among them. The channel's gap, which the barrier for electrons subtracts, is unchecked, as are the density, the permittivity and the bonds.", "properties": {}}, "caveats": ["By our own rule, a cell is partly crystallised if its cations' strongest Bragg peak is over half a perfect crystal's. Glassy ones have 0.15 to 0.4 of it, and some lie between.", "The hybrid's gaps of these glasses can miss those of real films by about 2 eV either way. Silica's is 9.9 eV against a measured 8.9 (Afanas'ev and Stesmans, 2000)."], "quench_ps": 13.8, "partly_crystallised": false, "density_g_cm3": 7.388, "optical_permittivity_zz": 4.552, "gap_ev": {"r2scan": 3.565, "hse06": 4.533, "dielectric_dependent_pbe0": 5.037, "dielectric_dependent_pbe0_with_vibrations": 4.805}, "cations": {"Hf": {"anions_around": 6.304, "median_bond_angstrom": 2.126}, "Nb": {"anions_around": 5.7, "median_bond_angstrom": 1.968}}, "largest_force_left_ev_angstrom": 0.058, "structure_from_learned_potential": {"lattice_angstrom": [[11.122, 0.0, 0.0], [0.0, 11.122, 0.0], [0.0, 0.0, 11.122]], "sites_fractional": [["O", 0.6772, 0.1381, 0.9451], ["O", 0.7047, 0.4109, 0.3939], ["O", 0.5721, 0.2483, 0.5129], ["O", 0.7398, 0.1881, 0.6863], ["Hf", 0.7249, 0.3104, 0.0316], ["Nb", 0.9389, 0.594, 0.6057], ["N", 0.7675, 0.1043, 0.4464], ["Hf", 0.8634, 0.0432, 0.6327], ["O", 0.4274, 0.7218, 0.7689], ["O", 0.8042, 0.3562, 0.8719], ["Hf", 0.8927, 0.5832, 0.1361], ["O", 0.2098, 0.5194, 0.3764], ["Nb", 0.411, 0.242, 0.47], ["O", 0.4327, 0.1678, 0.8113], ["O", 0.4533, 0.6359, 0.9842], ["Hf", 0.6048, 0.0857, 0.7709], ["Hf", 0.7547, 0.2861, 0.5125], ["Hf", 0.7271, 0.0229, 0.0852], ["O", 0.2037, 0.831, 0.6164], ["Hf", 0.0991, 0.5302, 0.8757], ["O", 0.8177, 0.6542, 0.5078], ["O", 0.3432, 0.5835, 0.5666], ["O", 0.1138, 0.3208, 0.2099], ["Hf", 0.288, 0.2959, 0.7855], ["O", 0.0237, 0.4662, 0.5212], ["O", 0.6396, 0.8598, 0.4047], ["O", 0.8015, 0.4254, 0.6396], ["O", 0.9775, 0.5067, 0.0031], ["O", 0.0704, 0.6537, 0.7122], ["N", 0.404, 0.3288, 0.3285], ["O", 0.659, 0.8714, 0.9895], ["N", 0.8407, 0.9512, 0.231], ["O", 0.8947, 0.8955, 0.5149], ["Hf", 0.802, 0.7961, 0.3855], ["N", 0.1301, 0.9067, 0.0571], ["O", 0.7663, 0.4524, 0.1503], ["O", 0.5636, 0.0231, 0.6086], ["O", 0.1308, 0.2768, 0.6803], ["O", 0.3318, 0.4239, 0.1052], ["N", 0.3357, 0.1376, 0.0843], ["Nb", 0.1205, 0.1585, 0.5452], ["Hf", 0.8089, 0.8119, 0.8683], ["Hf", 0.2078, 0.4562, 0.5595], ["Hf", 0.3676, 0.5124, 0.271], ["O", 0.4434, 0.098, 0.3706], ["O", 0.2792, 0.1206, 0.5422], ["O", 0.6344, 0.4672, 0.9466], ["Nb", 0.52, 0.7887, 0.916], ["O", 0.0787, 0.6884, 0.1264], ["Hf", 0.1191, 0.674, 0.3097], ["Nb", 0.4109, 0.5658, 0.7155], ["O", 0.5904, 0.0607, 0.1951], ["O", 0.2867, 0.6714, 0.2087], ["O", 0.9029, 0.296, 0.3608], ["O", 0.9905, 0.5278, 0.2819], ["O", 0.9915, 0.4597, 0.7537], ["O", 0.8038, 0.1864, 0.1482], ["O", 0.7374, 0.6616, 0.2648], ["Nb", 0.2297, 0.7705, 0.0595], ["Hf", 0.7201, 0.5165, 0.7909], ["O", 0.1556, 0.8468, 0.3391], ["O", 0.2164, 0.946, 0.8395], ["O", 0.756, 0.9521, 0.755], ["Hf", 0.9187, 0.2978, 0.7432], ["O", 0.8856, 0.9573, 0.9862], ["O", 0.863, 0.7309, 0.0288], ["O", 0.0463, 0.0823, 0.3998], ["O", 0.5702, 0.5188, 0.6926], ["Hf", 0.9648, 0.8526, 0.126], ["Nb", 0.4702, 0.4684, 0.0084], ["O", 0.528, 0.5237, 0.1692], ["O", 0.046, 0.1481, 0.0503], ["O", 0.3827, 0.86, 0.0158], ["O", 0.4965, 0.9475, 0.8425], ["O", 0.6554, 0.6957, 0.8547], ["Nb", 0.6438, 0.5283, 0.2963], ["O", 0.1686, 0.3055, 0.4469], ["N", 0.1998, 0.6932, 0.9069], ["Hf", 0.5987, 0.025, 0.4388], ["O", 0.9311, 0.2191, 0.5769], ["Nb", 0.1483, 0.8009, 0.7715], ["O", 0.0454, 0.6974, 0.4888], ["O", 0.2386, 0.4876, 0.7397], ["O", 0.2082, 0.1568, 0.883], ["O", 0.8431, 0.6513, 0.7546], ["O", 0.1809, 0.3737, 0.9243], ["Hf", 0.3514, 0.0384, 0.9254], ["Hf", 0.8861, 0.1114, 0.3063], ["Nb", 0.0442, 0.3805, 0.3446], ["Hf", 0.1891, 0.2504, 0.0596], ["O", 0.5047, 0.5674, 0.381], ["Hf", 0.0811, 0.8788, 0.4934], ["O", 0.5503, 0.3055, 0.0859], ["O", 0.9455, 0.1251, 0.7992], ["O", 0.9413, 0.7441, 0.275], ["O", 0.414, 0.4226, 0.8503], ["O", 0.3512, 0.3416, 0.6076], ["Hf", 0.0519, 0.0331, 0.9153], ["O", 0.0551, 0.0199, 0.6253], ["Hf", 0.4632, 0.1873, 0.1987], ["O", 0.9925, 0.8607, 0.8101]]}, "structure_after_r2scan": {"lattice_angstrom": [[11.152, -0.022, 0.037], [-0.022, 11.103, 0.082], [0.037, 0.082, 11.092]], "sites_fractional": [["O", 0.6747, 0.1384, 0.9491], ["O", 0.7063, 0.416, 0.3949], ["O", 0.5738, 0.2487, 0.5068], ["O", 0.7407, 0.1904, 0.6859], ["Hf", 0.725, 0.3087, 0.0315], ["Nb", 0.941, 0.5941, 0.6063], ["N", 0.7698, 0.1035, 0.4488], ["Hf", 0.862, 0.0421, 0.6299], ["O", 0.4315, 0.7295, 0.7647], ["O", 0.8069, 0.3563, 0.874], ["Hf", 0.8935, 0.5834, 0.1364], ["O", 0.2106, 0.5181, 0.3761], ["Nb", 0.4112, 0.2393, 0.4709], ["O", 0.4332, 0.1687, 0.8104], ["O", 0.4526, 0.6328, 0.9786], ["Hf", 0.6039, 0.0859, 0.768], ["Hf", 0.7558, 0.2866, 0.5109], ["Hf", 0.7261, 0.022, 0.0872], ["O", 0.2021, 0.8327, 0.6151], ["Hf", 0.0991, 0.5301, 0.873], ["O", 0.8204, 0.6559, 0.511], ["O", 0.3461, 0.5848, 0.566], ["O", 0.1134, 0.3168, 0.2125], ["Hf", 0.289, 0.2962, 0.786], ["O", 0.0256, 0.4665, 0.5214], ["O", 0.6402, 0.8591, 0.409], ["O", 0.8013, 0.4255, 0.6395], ["O", 0.979, 0.5086, 0.0043], ["O", 0.0679, 0.6578, 0.7116], ["N", 0.4018, 0.3253, 0.3265], ["O", 0.6574, 0.8715, 0.9928], ["N", 0.8412, 0.9491, 0.2359], ["O", 0.8972, 0.8947, 0.5142], ["Hf", 0.8018, 0.7978, 0.3851], ["N", 0.1302, 0.9069, 0.0529], ["O", 0.7627, 0.4553, 0.1492], ["O", 0.5656, 0.0271, 0.6058], ["O", 0.1323, 0.2772, 0.6819], ["O", 0.3303, 0.4166, 0.1036], ["N", 0.3369, 0.1352, 0.0849], ["Nb", 0.1199, 0.1579, 0.5504], ["Hf", 0.8082, 0.8132, 0.8712], ["Hf", 0.2102, 0.456, 0.5595], ["Hf", 0.3665, 0.5099, 0.2684], ["O", 0.4376, 0.0947, 0.3743], ["O", 0.2778, 0.1195, 0.5477], ["O", 0.6322, 0.4621, 0.9423], ["Nb", 0.5197, 0.7866, 0.9137], ["O", 0.0784, 0.6899, 0.1248], ["Hf", 0.119, 0.6735, 0.3083], ["Nb", 0.4108, 0.5714, 0.7161], ["O", 0.5949, 0.0617, 0.2087], ["O", 0.2848, 0.6683, 0.2045], ["O", 0.9012, 0.2962, 0.3618], ["O", 0.9948, 0.5256, 0.2793], ["O", 0.9919, 0.4591, 0.7529], ["O", 0.8042, 0.1856, 0.1489], ["O", 0.7327, 0.6647, 0.2683], ["Nb", 0.2289, 0.7701, 0.0556], ["Hf", 0.7203, 0.5167, 0.7882], ["O", 0.1504, 0.8481, 0.3317], ["O", 0.2183, 0.9488, 0.835], ["O", 0.7547, 0.9533, 0.7559], ["Hf", 0.9176, 0.2972, 0.7432], ["O", 0.8843, 0.96, 0.9909], ["O", 0.8633, 0.7324, 0.0308], ["O", 0.0473, 0.081, 0.4019], ["O", 0.5693, 0.5246, 0.6931], ["Hf", 0.9662, 0.8534, 0.1283], ["Nb", 0.4705, 0.4634, 0.008], ["O", 0.5253, 0.5264, 0.1637], ["O", 0.0467, 0.1468, 0.0543], ["O", 0.3829, 0.8592, 0.015], ["O", 0.4988, 0.9487, 0.8429], ["O", 0.6564, 0.6964, 0.8564], ["Nb", 0.6424, 0.5281, 0.2921], ["O", 0.1681, 0.3049, 0.4491], ["N", 0.2012, 0.6932, 0.9024], ["Hf", 0.5994, 0.0247, 0.4331], ["O", 0.9331, 0.2185, 0.5771], ["Nb", 0.1453, 0.8058, 0.7714], ["O", 0.0483, 0.6977, 0.4871], ["O", 0.2389, 0.4894, 0.738], ["O", 0.2094, 0.1568, 0.887], ["O", 0.8433, 0.6509, 0.7569], ["O", 0.1797, 0.3734, 0.924], ["Hf", 0.3518, 0.0368, 0.9256], ["Hf", 0.8886, 0.111, 0.3071], ["Nb", 0.0448, 0.3789, 0.3463], ["Hf", 0.1908, 0.2501, 0.0617], ["O", 0.5011, 0.5633, 0.3763], ["Hf", 0.082, 0.8805, 0.4897], ["O", 0.5505, 0.3051, 0.0897], ["O", 0.9454, 0.1256, 0.7998], ["O", 0.939, 0.7385, 0.2739], ["O", 0.4131, 0.4235, 0.8488], ["O", 0.3515, 0.3402, 0.6068], ["Hf", 0.0521, 0.0365, 0.9166], ["O", 0.0534, 0.0175, 0.6275], ["Hf", 0.4615, 0.1842, 0.2017], ["O", 0.9891, 0.8623, 0.8134]]}, "run_times": ["r²SCAN and HSE06 on the channel's crystal in our DFT code (8 atoms): 279 s on 16 vCPUs (AMD EPYC).", "melt, quench and vibrations of the glass with PET-MAD, 6 runs (101 atoms): 1,010 to 2,439 s each on 4 vCPUs (AMD EPYC, Intel Xeon).", "r²SCAN relaxation of the glass in our DFT code, 6 runs (101 atoms): 142 to 716 s each on 16 vCPUs (AMD EPYC, Intel Xeon).", "levels of the glass in our DFT code, once with HSE06 and twice with dielectric-dependent PBE0, 6 runs (101 atoms): 367 to 940 s each on 16 vCPUs (AMD EPYC, Intel Xeon).", "melt and quench of the insulator on the channel with PET-MAD, 10 runs (240 atoms): 1,214 to 1,780 s each on 16 vCPUs (AMD EPYC).", "r²SCAN relaxation of the stack in our DFT code, 10 runs (240 atoms): 435 to 1,199 s each on 16 vCPUs (Intel Xeon)."]}